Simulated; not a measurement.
{"conductor": "RuAl (CsCl type)", "boundary": "Σ9 (221)[1-10] symmetric tilt boundary", "disorientation_deg": 38.9, "guest": "Si in place of Ru", "series": ["The resistance that guests add to the Σ9 (221)[1-10] symmetric tilt boundary of RuAl (CsCl type)", "The resistance that Si adds to conductors' grain boundaries"], "method": "Landauer transmission at zero bias between two semi-infinite perfect crystals, from plane-wave PAW DFT in our DFT code, in r²SCAN, PBEsol and LAK (the meta-GGA of Lebeda, Aschebrock and Kümmel), all on one structure. The junction's potential comes from a slab of 97 atoms, with about 15 Å or more of each crystal, k-points that span 38 Å or more, a Gaussian smearing of 0.1 eV and no search for lower electronic states. Each crystal's potential comes from a bulk run of its own. The plane waves fade out smoothly around 450 eV in r²SCAN, 360 eV in PBEsol and 570 eV in LAK. The conductance per area, G, is averaged over the electrons' energies at 300 K, with the atoms at rest, and is summed over 720 inequivalent k-points in r²SCAN, which the program refined. With G₁ and G₂ the perfect crystals' ballistic conductances, the specific resistance is 1/G − (1/G₁ + 1/G₂)/2, a formula that takes the arriving electrons' directions to be randomised. 1 fΩ m² is 10⁻¹⁵ Ω m². Those sizes and methods are of the cell with 3.75 guests per nm². The clean boundary has the same cutoffs, in its own repeat.", "structure_found_by": "The clean boundary is flat, ordered and at 0 K. 1,009 trials on interatomic potentials, ranked by the learned potential PET-MAD, proposed its forms, at the crystal's own composition. r²SCAN relaxed the best in a periodic bicrystal, whose boundaries are about 12 Å apart, and this is the lowest that ended soundly, or the simplest that ties with it. It was then set between two perfect crystals at r²SCAN's lattice, which were held at the offset of that bicrystal's grains, and r²SCAN relaxed the 19 Å between them again, in a slab with about 7 Å or more of each. At 1.25 guests per nm², a learned potential proposed the guest's sites, r²SCAN relaxed 4 of them, and the lowest sound one was taken. Each denser cell starts from that site in a smaller repeat, with no new search, so it needn't be the lowest form at its coverage, and whether it would form wasn't calculated. Every cell was relaxed as a bicrystal with guests at one of its two boundaries, whose grains could part and slide, and then between perfect crystals as the clean one was. The guests are an ordered array, and not a random one. The dilute guest had no moment over 0.1 μB, so no cell has spin.", "tests": "On 15 ordered grain boundaries in 11 conductors, 25 Å of each crystal in the slab changed the resistance by at most 0.5%. Relaxing a region about 10 Å thicker around each of those boundaries changed its resistance by at most 2%. As a second code, SIESTA with TBtrans repeated 200 of our smaller ordered boundaries in PBEsol, on the same structures and by the same formula. Of those, 95 had a guest, and 183 were drawn at random. It gave no result on 2 more. Our DFT code's whole resistance differed from SIESTA's by a median 1.3%, and by at most 20%. In seven null tests, in which the guest was the host's own atom in a shaken supercell, the resistance came within 1.5% of the clean boundary's, and our margin for a real change is twice that. Without the refined run, what the guests add in the main method moved by a median 0.2% of the clean boundary's resistance, and by at most 3%, in 51 cells of 19 cases. A null test at copper's coherent twin was then 3.6% off, so without that run the margin is 7% at a boundary that reflects under a tenth.", "lab_check": "We found no usable measurement of what a known amount of an impurity adds to a boundary's resistance. On elemental metals' clean boundaries this method missed its lab check, as in earlier studies, since real polycrystals resisted up to several times as much.", "the_dilute_site": {"about": "In r²SCAN, PBEsol and RPBE, on r²SCAN's structures, scaled to each method's lattice, at a fixed length and at 0 K. A negative energy favours the boundary over the guest's lowest such site in the bulk. That form was also relaxed in a larger cell, of 432 sites, and these energies count from there. In 20 tests, twice the area moved such an energy by about 0.04 eV on average (3 to 6% of the mean size), and by 0.2 eV at most. The lab check above isn't of these energies.", "sort": "in place of Ru", "distance_from_the_boundary's_plane_A": 1.19, "segregation_energy_eV": {"r²SCAN": -1.36, "PBEsol": -1.4, "RPBE": -1.33}}, "by_coverage": [{"guests_per_nm2": 1.25, "guests'_spacing_along_their_rows_and_between_those_A": [8.9, 8.9], "doubts": ["Some of these results are doubtful; see the notes after them."], "results": {"r²SCAN": {"specific_resistance_fOhm_m2": 1.12, "conductance_per_fOhm_m2": 0.5416, "perfect_crystal's_ballistic_conductance_per_fOhm_m2": 1.38, "percent_of_channels_reflected": 60.7, "program's_estimate_of_the_k_sum's_error_in_the_conductance_percent": 0.9}, "PBEsol": {"specific_resistance_fOhm_m2": 1.07, "conductance_per_fOhm_m2": 0.5567, "perfect_crystal's_ballistic_conductance_per_fOhm_m2": 1.38, "percent_of_channels_reflected": 59.6, "program's_estimate_of_the_k_sum's_error_in_the_conductance_percent": 0.9}, "LAK": {"specific_resistance_fOhm_m2": 1.19, "conductance_per_fOhm_m2": 0.5228, "perfect_crystal's_ballistic_conductance_per_fOhm_m2": 1.38, "percent_of_channels_reflected": 62.0, "program's_estimate_of_the_k_sum's_error_in_the_conductance_percent": 0.8}}, "clean_boundary's_specific_resistance_fOhm_m2": {"r²SCAN": 0.85, "PBEsol": 0.819, "LAK": 0.901}, "added_resistance_fOhm_m2": {"r²SCAN": 0.27, "PBEsol": 0.251, "LAK": 0.285}, "added_as_percent_of_the_clean": {"r²SCAN": 32, "PBEsol": 31, "LAK": 32}, "agreement": "All 3 methods with a value have it raise the resistance, by 31% to 32%.", "in_r²SCAN": {"guest's_neighbours_within_1.25_times_its_shortest_bonds_A": {"Ru": [2.36, 2.57, 2.61, 2.61], "Al": [2.46, 2.74, 2.76, 2.87, 2.87, 2.93, 2.93]}, "widening_over_the_clean_boundary_A": 0.02, "grains'_slide_from_the_start_A": 0.02, "largest_change_in_a_distance_under_3.5_A_from_the_start_A": 0.02, "guest's_Bader_charge_e": -0.24}, "notes_on_the_results": {"doubts": ["In r²SCAN and PBEsol and LAK this cell or the clean one lacks the second, refined self-consistent run, so their difference is less sure."]}}, {"guests_per_nm2": 3.75, "guests'_spacing_along_their_rows_and_between_those_A": [4.2, 6.3], "doubts": ["Some of these results are doubtful; see the notes after them."], "results": {"r²SCAN": {"specific_resistance_fOhm_m2": 1.97, "conductance_per_fOhm_m2": 0.3706, "perfect_crystal's_ballistic_conductance_per_fOhm_m2": 1.38, "percent_of_channels_reflected": 73.1, "program's_estimate_of_the_k_sum's_error_in_the_conductance_percent": 0.8}, "PBEsol": {"specific_resistance_fOhm_m2": 1.88, "conductance_per_fOhm_m2": 0.3841, "perfect_crystal's_ballistic_conductance_per_fOhm_m2": 1.38, "percent_of_channels_reflected": 72.2, "program's_estimate_of_the_k_sum's_error_in_the_conductance_percent": 0.8}, "LAK": {"specific_resistance_fOhm_m2": 2.07, "conductance_per_fOhm_m2": 0.3576, "perfect_crystal's_ballistic_conductance_per_fOhm_m2": 1.38, "percent_of_channels_reflected": 74.0, "program's_estimate_of_the_k_sum's_error_in_the_conductance_percent": 0.8}}, "clean_boundary's_specific_resistance_fOhm_m2": {"r²SCAN": 0.85, "PBEsol": 0.819, "LAK": 0.901}, "added_resistance_fOhm_m2": {"r²SCAN": 1.12, "PBEsol": 1.06, "LAK": 1.17}, "added_as_percent_of_the_clean": {"r²SCAN": 132, "PBEsol": 129, "LAK": 130}, "agreement": "All 3 methods with a value have it raise the resistance, by 129% to 132%.", "in_r²SCAN": {"guest's_neighbours_within_1.25_times_its_shortest_bonds_A": {"Ru": [2.35, 2.54, 2.73, 2.73], "Al": [2.45, 2.73, 2.78, 2.93, 2.93, 2.95, 2.95]}, "widening_over_the_clean_boundary_A": 0.08, "grains'_slide_from_the_start_A": 0.03, "largest_change_in_a_distance_under_3.5_A_from_the_start_A": 0.35, "guest's_Bader_charge_e": -0.31}, "notes_on_the_results": {"doubts": ["In r²SCAN and PBEsol and LAK this cell or the clean one lacks the second, refined self-consistent run, so their difference is less sure."]}}], "the_boundary": {"about": "In r²SCAN, for the clean boundary in the periodic bicrystal. A bond joins unlike atoms within 3.23 Å. An atom is disturbed if its neighbours lie, as a root mean square, over a tenth of the shortest bond from their places in either grain.", "lattice_constants_A": [2.983, 2.983, 2.983], "energy_J_m2": 1.582, "excess_volume_A3_per_A2": 0.28, "repeat's_area_A2": 26.7, "the_boundary's_plane_is": "a mirror", "disturbed_atoms_per_nm2": 41.2, "net_bonds_missing_per_nm2": 7.5, "shortest_distances_A": {"bicrystal": {"Al–Al": 2.75, "Al–Ru": 2.34, "Ru–Ru": 2.53}, "bulk": {"Al–Al": 2.98, "Al–Ru": 2.58, "Ru–Ru": 2.98}}}, "structure_at_3.75_guests_per_nm2": {"guest's_place_among_the_atoms_between_counted_from_0": 16, "repeat_in_the_plane_A": [[4.2186, 0.0, 0.0], [2.1093, 6.328, 0.0]], "lower_crystal": {"fills_the_heights_below_A": 2.88, "vectors_A": [[4.2186, 0.0, 0.0], [-2.1093, 6.328, 0.0], [0.0, -2.8124, 0.9943]], "atoms_A": [["Ru", 2.108, -0.008, 6.112], ["Al", 2.108, -0.711, 8.598]]}, "atoms_between_A": [["Ru", 4.217, 2.102, 3.122], ["Al", 2.108, 0.701, 3.624], ["Ru", 2.108, 5.616, 4.129], ["Al", 4.217, 4.202, 4.624], ["Ru", 2.107, 2.816, 5.11], ["Al", 4.216, 1.406, 5.611], ["Ru", 4.216, 6.304, 6.09], ["Al", 2.107, 4.884, 6.661], ["Ru", 4.216, 3.52, 7.136], ["Al", 2.107, 2.097, 7.532], ["Ru", 4.216, 0.652, 8.075], ["Al", 4.216, 5.629, 8.571], ["Ru", 2.107, 4.243, 9.398], ["Al", 4.216, 2.693, 9.459], ["Ru", 2.107, 1.476, 10.004], ["Al", 4.216, 0.122, 10.509], ["Si", 4.216, 4.506, 11.109], ["Ru", 4.216, 2.181, 12.138], ["Al", 2.107, 0.675, 12.212], ["Al", 2.107, 3.501, 12.903], ["Ru", 4.217, 4.872, 13.427], ["Al", 4.217, 0.037, 13.93], ["Ru", 2.107, 1.431, 14.44], ["Al", 4.217, 2.79, 14.912], ["Ru", 2.107, 4.243, 15.381], ["Al", 4.217, 5.655, 15.954], ["Ru", 4.217, 0.728, 16.414], ["Al", 2.108, 2.141, 16.92], ["Ru", 4.217, 3.535, 17.405], ["Al", 2.108, 4.94, 17.884], ["Ru", 2.108, 0.022, 18.417], ["Al", 4.218, 1.428, 18.891], ["Ru", 2.109, 2.835, 19.399], ["Al", 4.218, 4.235, 19.884], ["Ru", 2.109, 5.643, 20.387], ["Al", 2.11, 0.722, 20.891], ["Ru", 4.219, 2.128, 21.382]], "upper_crystal": {"fills_the_heights_above_A": 21.633, "vectors_A": [[-4.2186, 0.0, 0.0], [2.1093, -6.328, 0.0], [0.0, 2.8124, 0.9943]], "atoms_A": [["Ru", 2.11, 0.017, 18.401], ["Al", 2.11, 0.72, 20.887]]}}, "run_times": ["r²SCAN relaxation between two leads, in our DFT code (65 atoms): 10 s on one H200.", "r²SCAN relaxation of a bicrystal and its third vector, in our DFT code, 2 runs (144 atoms): 50 to 116 s each on 32 vCPUs (AMD EPYC 9755).", "r²SCAN relaxation between two leads, in our DFT code (195 atoms): 377 s on 32 vCPUs (AMD EPYC 9755).", "r²SCAN transmission in our DFT code (291 atoms): 363 s on one H100.", "PBEsol transmission in our DFT code, 2 runs (97 to 291 atoms): 75 to 290 s each on one H100.", "LAK transmission in our DFT code (291 atoms): 431 s on one H100.", "r²SCAN transmission in our DFT code, 2 runs (97 atoms): 387 to 843 s each on 32 vCPUs (AMD EPYC, Intel Xeon).", "PBEsol transmission in our DFT code (97 atoms): 504 s on 32 vCPUs (AMD EPYC 9755).", "LAK transmission in our DFT code, 2 runs (97 atoms): 640 to 869 s each on 32 vCPUs (AMD EPYC, AMD EPYC 9755).", "r²SCAN relaxation of a bicrystal and its third vector, in our DFT code, 2 runs (48 atoms): 22 to 72 s each on 16 vCPUs (Intel Xeon 6975P-C).", "r²SCAN relaxation between two leads, in our DFT code (65 atoms): 10 s on one H100."]}